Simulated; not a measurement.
{"formula": "Ca4PdCu3", "space_group": "Pmm2", "property": "optical response and colour of a metal", "method": {"name": "r²SCAN", "program": "dft", "known_error": "In our tests on 21 metals, its reflectance near 633 nm missed the measured one by 4 percentage points in the median, but by 19 to 28 in copper, TiN and AuAl₂, and in an earlier test by 38 in VN."}, "notes": ["The spectrum is that of independent particles, without local fields or spin–orbit coupling. The free electrons' damping isn't calculated, but taken as 0.1 eV. The transitions between bands are smeared by 0.1 eV, and their lifetimes, which would smooth peaks and dips, are left out.", "A reflectance is a flat surface's at normal incidence, and the colour is that of its mirror reflection in daylight. They and ε are means over polarisations. The film is free-standing and has that mean ε, and the sunlight is AM1.5G. The sphere is far smaller than the wavelength, and a value for a range is a mean over photon energy.", "r²SCAN puts the filled d bands of Cu too high, so any transitions from them begin too low, in a true metal by some tenths of an eV.", "The lowest plasmon is taken as the first energy at which ε₁ rises through zero with an ε₂ under 2, or under 5 if that zero is sharp. The strongest peak of energy loss can lie far higher. Over 8 eV ε₁ often grazes zero, so the plasmon can be many eV wide, and another zero could have counted. Its energy hasn't been tested against measurement."], "values": {"unscreened_plasma_energy_of_free_electrons_eV": 4.14, "least_unscreened_plasma_energy_over_polarisations_eV": 2.99, "polarisation_of_plasmon_and_onset": "along b", "lowest_plasmon_eV": 8.91, "interband_onset_eV": null, "reflectance_percent": {"450 nm": 49, "550 nm": 63, "633 nm": 64, "650 nm": 64}, "permittivity_at_633_nm": {"ε1": -8.8, "ε2": 13}, "interband_ε2": {"0.5 eV": 50, "0.75 eV": 32, "1 eV": 24, "1.25 eV": 18, "1.5 eV": 14, "2 eV": 12, "3 eV": 5.7, "5 eV": 3.5}, "plasmonic_quality_−ε1/ε2_at_633_nm": 0.7, "colour_CIELAB": {"L*": 83, "a*": -2, "b*": 12, "C*": 12}, "sunlight_absorbed_by_an_opaque_piece_percent": 36, "daylight_through_a_10_nm_film_percent": 41, "width_of_hyperbolic_range_eV": 0.0, "absorption_of_a_small_sphere_in_water_um2_per_um3": {"400 to 700 nm": 34, "700 to 1350 nm": 7.0}, "mean_interband_ε2_from_800_to_2500_nm": 26}, "structure": {"cell": {"a": 4.134, "b": 4.232, "c": 10.783}, "sites": [["Ca", "1a", 0, 0, 0], ["Ca", "1b", 0, 0.5, 0.2868], ["Ca", "1c", 0.5, 0, 0.5069], ["Ca", "1d", 0.5, 0.5, 0.7857], ["Pd", "1a", 0, 0, 0.7119], ["Cu", "1b", 0, 0.5, 0.5785], ["Cu", "1c", 0.5, 0, 0.2007], ["Cu", "1d", 0.5, 0.5, 0.0883]], "relaxed_in": "r²SCAN", "starting_structure": "a calculated one from the Alexandria database"}, "ground_state": {"method": "r²SCAN", "program": "dft", "energy_above_hull_meV_per_atom": 8, "magnetic_order": "none"}, "notes_on_the_results": {"notes": ["The free electrons' plasma energy is 4.14 eV (3.9 along a, 5.3 along b and 3.0 along c). The plasmon is given for light polarised along b, where the crystal conducts best. With the transitions between bands, the lowest plasmon lies at 8.91 eV, where that polarisation's ε₁ rises through zero and ε₂, with the free electrons' part, is 1.0.", "For light polarised along b, the ε₂ of the transitions between bands is already over 1 at 0.3 eV, the lowest energy that is looked at, so no onset is given. A clear window, in which it stays under 1 just above the plasmon, is looked for only where the plasmon lies under 5 eV.", "At 633 nm, by axis, ε is −6.1 + 11i along a, −12 + 11i along b and −8.0 + 16i along c. Depending on the polarisation, it reflects 58% along a, 72% along b and 62% along c, a contrast of 14 points.", "The absorption of a small sphere of it in water has no strong, clear peak between 0.5 and 5 eV, but rises to 117 μm² per μm³ by 5 eV. The sphere's plasmon needs ε₁ near −3.5 and a small ε₂."]}, "run_times": {"this_property": ["r²SCAN single point with independent-particle optics (8 atoms, 336 k-points, 168-point k-mesh for the optics, 137 bands, k·p interpolation between the k-points): 2.1 min on 4 vCPUs (AMD EPYC)."]}}